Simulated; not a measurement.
{"material": "NbIr₃ on AlGaN₂(0001)", "family": "contacts to nitride semiconductors", "design": {"semiconductor": "AlGaN2", "face": "(0001)", "contact": "NbIr3"}, "name": "NbIr₃ on AlGaN₂(0001)", "semiconductor": "AlGaN2", "semiconductor_face": "(0001)", "contact": "NbIr3", "contact_structure": "relaxed from COD 1538111", "contact_space_group": "Pm-3m", "spin": "none, so any magnetic order is left out", "terminating_element": null, "segregated_element": null, "method": "Periodic cells of alternating semiconductor and contact, each with two interfaces and its own orientation of the contact, which takes the strain. The learned potential PET-MAD chose each cell's endings and arrangement. Our DFT code then relaxed all but the semiconductor's middle in r²SCAN (PAW, 480 eV). A barrier joins r²SCAN's Fermi level to the bulk's HSE06 band edges through the electrostatic potential in that middle, with spin–orbit coupling in the valence edge. It is the named face's, and the interface energy is the mean of that face's and the opposite one's. The interface energy is against the bulk semiconductor and the strained contact, whose strain energy is the learned potential's, at the chemical potentials given, which are in the middle of any range that is left free, and against the pure element for any added atoms. That with no reservoir has each cell at the potentials that favour it least, of those that the two crystals allow with the difference between the two mixed elements held as given. A relaxation has settled once its forces are under 0.12 eV/Å and the next step promises under 0.03 eV, or once they are under 0.35 eV/Å and two steps have gained under 0.03 eV.", "check_against_measurements": {"summary": "This method failed its comparison with measurements on such contacts. Against published electron barriers of 13 contacts on GaN and AlN, it was 1.16 eV off (root mean square), though studies of n-type and p-type layers differ by more than that among themselves. Within one study, the difference between two contacts was 1.00 eV off, which is worse than the 0.42 eV of predicting none. AlGaN₂, BN, most compounds and interface energies are unchecked. That comparison came before the search was made to favour stoichiometric faces, and a rerun of most of its cases was still worse than predicting none. The calculated gaps of GaN and AlN are 3.15 and 5.61 eV, against a measured 3.43 (Liu et al., MRS Proceedings) and 6.02 (Physical Review B 82, 075208, 2010). So these values are this method's, and aren't known to be a real contact's.", "properties": {}}, "notes": ["with one cell, the barrier is that of the arrangement found, and another search could give a different one", "across this face the ordered alloy is a stack of pure planes, and each face is tried with only three of its four endings, so which parent compound's layer the contact meets, and a surplus of up to a plane, needn't be a preference", "on this polar face the barrier is rough, as the potential's slope in the semiconductor's middle is followed in a straight line to the face", "every interface is clean and at 0 K; the search lets the outer 3 to 4 Å of each crystal mix, which for a reactive metal can take up most or all of the contact, as that may be only 11 Å thick", "the search is short and can miss the lowest arrangement, and the barriers have no image lowering or band bending", "the k-mesh is shifted to leave out the zone's centre, so states at a band's very edge aren't sampled; a negative barrier means that the Fermi level lies in the band, and its size is rough", "VASP supplied the band edges' small steps from the k-mesh to the true extrema, and the spin–orbit shift", "the two mixed elements' chemical potentials differ as the energies of formation of AlN and GaN do, or as nearly as the contact allows", "in choosing the cells, any more or less N than a stoichiometric face has was priced at whichever end of the semiconductor's range of chemical potentials favours it least", "AlGaN₂ is an ordered crystal, which stands for the alloy with equal parts", "the search could add or remove outer atoms, so the element that meets the contact needn't be the one that usually ends this face"], "electron_barrier_eV": 2.37, "hole_barrier_eV": 1.81, "hse06_band_gap_eV": 4.18, "interface_energy_J_per_m2": 1.71, "interface_energy_with_no_reservoir_J_per_m2": 2.11, "values_are": "means over the cells", "cells_without_a_result": 0, "barrier_standard_error_eV": 0.27, "barrier_standard_error_is": "from the 0.27 eV by which such a contact's cells usually scatter", "chemical_potentials_against_the_elements_eV": {"Al": -2.6, "Ga": -0.65, "N": -0.65, "Nb": -1.35, "Ir": -0.45}, "cells": [{"contact_face": "(111)", "contact_strains_percent": [-1.2, -1.2], "area_angstrom2": 25.7, "formula": "Al12Ga14Ir18N24Nb6", "electron_barrier_eV": 2.37, "hole_barrier_eV": 1.81, "interface_energy_J_per_m2": 1.71, "rough_electron_barrier_at_the_opposite_face_eV": 2.92, "k_mesh": [6, 6, 1], "largest_force_eV_per_angstrom": 0.092, "relaxation_settled": true, "thickest_mixed_layer_angstrom": 0.0, "contact_atoms": 24, "contact_atoms_over_3.6_angstrom_from_the_semiconductors": 17, "structure_from_the_learned_potential": {"lattice_angstrom": [[0.0, 5.448, 0.0], [-4.718, -2.724, 0.0], [1.567, 0.911, 36.01]], "species": ["Nb", "Ir", "Ir", "Ir", "Ir", "Ir", "Ir", "Nb", "Ga", "Ga", "N", "N", "N", "Al", "Al", "Al", "N", "N", "N", "Ga", "Ga", "Ga", "N", "N", "N", "Al", "Al", "Al", "N", "N", "N", "Ga", "Ga", "Ga", "N", "N", "N", "Al", "Al", "Al", "N", "N", "N", "Ga", "Ga", "Ga", "Al", "N", "N", "N", "Al", "Al", "N", "N", "Ga", "Ga", "Ga", "N", "Nb", "Ir", "Ir", "Ir", "Ir", "Ir", "Ir", "Nb", "Nb", "Ir", "Ir", "Ir", "Nb", "Ir", "Ir", "Ir"], "cartesian_positions_angstrom": [[-1.576, -0.908, -13.958], [-3.931, 0.462, -13.959], [-1.589, 1.814, -13.957], [-3.929, 3.166, -13.958], [-3.162, -0.91, -11.705], [-0.783, 0.463, -11.704], [-0.781, 3.166, -11.702], [-3.144, 1.813, -11.71], [-1.581, 4.537, -9.787], [-0.005, 1.808, -9.756], [-1.572, -0.909, -7.894], [0.001, 1.814, -7.877], [-3.145, 1.815, -7.866], [-1.624, 2.698, -7.318], [-3.141, 0.057, -7.318], [-4.67, 2.689, -7.318], [-3.146, -0.009, -5.423], [-0.01, 0.004, -5.423], [-1.566, 2.73, -5.422], [-4.719, -0.907, -4.757], [-1.573, 4.541, -4.755], [-3.146, 1.816, -4.773], [-4.718, -0.908, -2.798], [-1.573, 4.54, -2.798], [-3.145, 1.816, -2.798], [-3.145, 0.0, -2.226], [0.0, 0.0, -2.226], [-1.573, 2.724, -2.226], [-3.145, 0.0, -0.334], [0.0, 0.0, -0.334], [-1.573, 2.724, -0.334], [-4.718, -0.908, 0.334], [-1.573, 4.54, 0.334], [-3.145, 1.816, 0.334], [-4.718, -0.908, 2.3], [-1.573, 4.54, 2.3], [-3.145, 1.816, 2.3], [-3.145, 0.0, 2.872], [0.0, 0.0, 2.872], [-1.573, 2.724, 2.872], [-3.147, 0.001, 4.761], [0.0, 0.001, 4.773], [-1.573, 2.726, 4.769], [-4.714, -0.902, 5.43], [-1.58, 4.543, 5.43], [-3.143, 1.811, 5.43], [-3.145, 0.001, 8.003], [0.009, 1.828, 7.394], [-1.585, 4.544, 7.394], [-3.141, 1.804, 7.396], [0.0, 0.002, 7.93], [-1.572, 2.726, 7.956], [-0.003, 0.001, 9.793], [-1.575, 2.726, 9.842], [-3.165, 1.869, 10.561], [-1.52, 4.531, 10.565], [-0.039, 1.774, 10.564], [-3.149, -0.0, 9.961], [-3.151, -0.001, 13.001], [-3.156, 2.699, 13.015], [-0.81, 4.093, 13.015], [-0.777, 1.368, 13.016], [-2.373, 1.354, 15.244], [-2.368, 4.09, 15.244], [-4.718, -0.006, 15.244], [-4.727, 2.723, 15.175], [-1.58, 2.724, 17.538], [-3.934, -1.368, 17.51], [-1.58, 0.004, 17.512], [-3.946, 1.358, 17.512], [-3.153, -0.0, 19.733], [-0.795, 4.086, 19.774], [-3.155, 2.722, 19.775], [-0.794, 1.361, 19.776]]}, "structure_relaxed_in_r2scan": {"lattice_angstrom": [[0.0, 5.448, 0.0], [-4.718, -2.724, 0.0], [1.571, 0.898, 35.966]], "species": ["Nb", "Ir", "Ir", "Ir", "Ir", "Ir", "Ir", "Nb", "Ga", "Ga", "N", "N", "N", "Al", "Al", "Al", "N", "N", "N", "Ga", "Ga", "Ga", "N", "N", "N", "Al", "Al", "Al", "N", "N", "N", "Ga", "Ga", "Ga", "N", "N", "N", "Al", "Al", "Al", "N", "N", "N", "Ga", "Ga", "Ga", "Al", "N", "N", "N", "Al", "Al", "N", "N", "Ga", "Ga", "Ga", "N", "Nb", "Ir", "Ir", "Ir", "Ir", "Ir", "Ir", "Nb", "Nb", "Ir", "Ir", "Ir", "Nb", "Ir", "Ir", "Ir"], "cartesian_positions_angstrom": [[-1.567, -0.905, -13.863], [-3.917, 0.474, -13.945], [-1.586, 1.824, -13.942], [-3.92, 3.168, -13.943], [-3.162, -0.899, -11.703], [-0.776, 0.476, -11.704], [-0.768, 3.163, -11.699], [-3.144, 1.83, -11.706], [-1.572, 4.536, -9.779], [-0.002, 1.808, -9.727], [-1.572, -0.91, -7.896], [0.0, 1.814, -7.861], [-3.145, 1.815, -7.869], [-1.628, 2.696, -7.316], [-3.14, 0.059, -7.317], [-4.668, 2.688, -7.315], [-3.143, -0.009, -5.42], [-0.008, 0.001, -5.419], [-1.567, 2.729, -5.42], [-4.718, -0.909, -4.761], [-1.573, 4.539, -4.756], [-3.145, 1.815, -4.771], [-4.718, -0.908, -2.798], [-1.573, 4.54, -2.798], [-3.145, 1.816, -2.798], [-3.145, 0.0, -2.226], [0.0, 0.0, -2.226], [-1.573, 2.724, -2.226], [-3.145, 0.0, -0.334], [0.0, 0.0, -0.334], [-1.573, 2.724, -0.334], [-4.718, -0.908, 0.334], [-1.573, 4.54, 0.334], [-3.145, 1.816, 0.334], [-4.718, -0.908, 2.3], [-1.573, 4.54, 2.3], [-3.145, 1.816, 2.3], [-3.145, 0.0, 2.872], [0.0, 0.0, 2.872], [-1.573, 2.724, 2.872], [-3.148, -0.0, 4.76], [-0.003, -0.0, 4.774], [-1.576, 2.724, 4.771], [-4.716, -0.903, 5.427], [-1.584, 4.542, 5.427], [-3.147, 1.808, 5.428], [-3.152, -0.0, 8.009], [0.004, 1.826, 7.392], [-1.593, 4.544, 7.392], [-3.149, 1.802, 7.392], [-0.007, 0.0, 7.932], [-1.58, 2.724, 7.948], [-0.01, 0.001, 9.794], [-1.583, 2.724, 9.827], [-3.17, 1.874, 10.558], [-1.526, 4.524, 10.558], [-0.055, 1.776, 10.561], [-3.155, 0.0, 9.972], [-3.144, -0.004, 12.997], [-3.131, 2.696, 13.004], [-0.808, 4.091, 13.001], [-0.767, 1.386, 13.006], [-2.358, 1.357, 15.253], [-2.355, 4.091, 15.255], [-4.707, 0.002, 15.256], [-4.712, 2.726, 15.097], [-1.569, 2.722, 17.542], [-3.928, -1.367, 17.488], [-1.562, 0.003, 17.494], [-3.938, 1.366, 17.495], [-3.142, 0.002, 19.702], [-0.782, 4.093, 19.768], [-3.148, 2.721, 19.765], [-0.776, 1.355, 19.767]]}}], "notes_on_the_results": {"notes": ["the search could add or remove atoms at the chemical potentials given, as if from a reservoir, and the interface energy includes what that gained; had the two crystals been their only source, with pure elements left over or the alloy's proportions shifted, the same cells would give 2.11 J/m², or less if those elements reacted in turn"]}, "run_times": ["structure search with the learned potential PET-MAD, 2 runs (74 to 137 atoms): 1,000 to 1,255 s each on 16 vCPUs (AMD EPYC).", "r²SCAN relaxation in our DFT code (74 atoms): 187 s on 16 vCPUs (AMD EPYC).", "r²SCAN single point in our DFT code (74 atoms): 267 s on 16 vCPUs (AMD EPYC)."]}